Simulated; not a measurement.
{"formula": "ScIn2VO6", "space_group": "R3", "property": "lattice thermal conductivity", "of": {"temperature_K": 600}, "method": {"name": "the phonons' Boltzmann equation with three-phonon, four-phonon and isotope scattering but none by spins, and wave-like tunnelling between branches, on forces from r²SCAN+U", "program": "The DFT code, phono3py 4.13 and FourPhonon 1.3, with our own scripts for the force constants", "known_error": "In our test of r²SCAN near 300 K on 7 crystals with such strongly damped phonons, it was typically a factor of 1.4 from the measured value, and mostly too low. None of those was a metal or a magnet, or held hydrogen."}, "notes": ["The crystal is taken as perfectly ordered, and any mixing of its elements on one kind of site, as in a solid solution, would usually lower the conductivity, and greatly if their masses differ widely.", "The conductivity is a mean over directions, for the perfect lattice as it is at 0 K, whether or not that survives to this temperature.", "The force constants were fitted to the forces in 70 randomly displaced supercells, with Born charges found by perturbation theory with PBEsol+U, on the crystal as relaxed in that, with a U of 2.4 eV on V.", "The strongest bonds set the cubic forces' share, which says little of a loosely held atom.", "The carriers' medians are weighted by the heat that each mode carries, and that of the free path needn't be the product of the other two. These medians follow whichever modes still carry the heat, so more scattering can raise them.", "Branches are counted from the lowest at each wavevector.", "The phonons' mesh has 1,089 wavevectors, and a listed mode's share of the heat is that of all its equivalent wavevectors together. The modes nearest Γ also stand for the longer waves that the mesh misses, so their shares, and those of the lowest frequencies, depend on the mesh.", "Tunnelling between branches is in the conductivity, and is left out of the shares of the heat and of the medians.", "An element's sites are numbered in the order in which the structure lists them.", "The heat capacity and the diffusivity too are the vibrations' alone.", "Wavevectors q are in the reciprocal axes of the conventional cell.", "The remaining notes are on the crystal's structure and ground state.", "In our tests on oxides, the gap in r²SCAN with a U missed measured ones by 0.5 eV on average, and was about as often too wide as too narrow.", "r²SCAN+U can choose the wrong magnetic order, or give one to a crystal that really has none."], "caution": "Some of these results are doubtful; see the notes after them.", "structure": {"cell": {"a": 5.355, "c": 14.255}, "sites": [["Sc", "3a", 0, 0, 0], ["In", "3a", 0, 0, 0.2131], ["In", "3a", 0, 0, 0.7173], ["V", "3a", 0, 0, 0.5044], ["O", "9b", 0.015, 0.3774, 0.7698], ["O", "9b", 0.0203, 0.7165, 0.6004]], "relaxed_in": "r²SCAN+U (U = 1 eV on V)", "starting_structure": "a calculated one from the Alexandria database"}, "values": {"conductivity_W_per_m_K": 3.3, "conductivity_by_axis_W_per_m_K": {"a": 3.3, "b": 3.3, "c": 3.3}, "isotopically_pure_conductivity_W_per_m_K": 3.3, "conductivity_in_100_nm_grains_W_per_m_K": 2.7, "conductivity_by_axis_within_one_100_nm_grain_W_per_m_K": {"a": 2.7, "b": 2.7, "c": 2.6}, "frequency_below_which_heat_is_carried_in_100_nm_grains_cm-1": {"50%": 82, "90%": 237}, "percent_of_heat_by_the_lowest_three_branches_in_100_nm_grains": 77, "lattice_thermal_diffusivity_mm2_per_s": 1.0, "isochoric_heat_capacity_MJ_per_m3_K": 3.29, "heat_carriers": {"median_free_path_nm": 17, "median_speed_km_per_s": 3.3, "median_lifetime_ps": 4.4, "percent_of_heat_capacity_that_carries_half_the_heat": 0.55}, "frequency_below_which_heat_is_carried_cm-1": {"50%": 69, "90%": 221}, "percent_of_heat_by_frequency_cm-1": {"0 to 50": 30, "50 to 100": 44, "100 to 150": 12, "150 to 200": 2, "200 to 250": 5, "250 to 300": 2, "over 300": 5}, "percent_of_heat_by_branch": {"1": 16, "2": 37, "3": 30, "4": 2, "5": 1, "6": 2, "7 to 30": 12}, "modes_that_carry_the_most_heat": [{"branch": 3, "at": "q = (1/11, 0, 0)", "equivalent_wavevectors": 6, "frequency_cm-1": 47, "speed_km_per_s": 7.0, "lifetime_ps": 13, "percent_of_heat": 8.0}, {"branch": 2, "at": "q = (1/11, 0, 1/3)", "equivalent_wavevectors": 6, "frequency_cm-1": 36, "speed_km_per_s": 3.5, "lifetime_ps": 32, "percent_of_heat": 4.8}, {"branch": 3, "at": "q = (0, 0, 1/3)", "equivalent_wavevectors": 2, "frequency_cm-1": 50, "speed_km_per_s": 6.2, "lifetime_ps": 20, "percent_of_heat": 4.5}, {"branch": 2, "at": "q = (1/11, 0, 0)", "equivalent_wavevectors": 6, "frequency_cm-1": 24, "speed_km_per_s": 3.8, "lifetime_ps": 19, "percent_of_heat": 3.4}, {"branch": 2, "at": "q = (0, 1/11, 1/3)", "equivalent_wavevectors": 6, "frequency_cm-1": 37, "speed_km_per_s": 3.5, "lifetime_ps": 18, "percent_of_heat": 2.7}, {"branch": 3, "at": "q = (1/11, 0, 1/3)", "equivalent_wavevectors": 6, "frequency_cm-1": 67, "speed_km_per_s": 6.3, "lifetime_ps": 5.0, "percent_of_heat": 2.5}, {"branch": 3, "at": "q = (1/11, 1/11, 0)", "equivalent_wavevectors": 6, "frequency_cm-1": 80, "speed_km_per_s": 6.6, "lifetime_ps": 5.5, "percent_of_heat": 2.3}, {"branch": 2, "at": "q = (1/11, 1/11, 0)", "equivalent_wavevectors": 6, "frequency_cm-1": 42, "speed_km_per_s": 3.5, "lifetime_ps": 15, "percent_of_heat": 1.9}], "heat_capacity_weighted_anharmonic_linewidth_percent_of_frequency": 5.9, "cubic_forces_at_classical_thermal_displacements_percent_of_harmonic": 23, "four_phonon_percent_of_heat_carrying_phonons_scattering": 7, "tunnelling_percent_of_conductivity": 22}, "ground_state": {"method": "r²SCAN+U", "program": "dft", "energy_above_hull_meV_per_atom": 54, "magnetic_order": "antiferromagnetic"}, "notes_on_the_results": {"notes": ["The forces are those of the antiferromagnetic state that was calculated, at 0 K. Its spins or orbitals then have less symmetry than the crystal, so the fit averages the force constants over their domains, and misses the harmonic forces by 1.6%. Heat that the spins carry is left out, and so is their scattering of phonons. That scattering would lower the lattice's part, above all where the spins are disordered. In our test at 300 K, MnF₂, MnO and MnTe, and NiO and Fe₂O₃ with a U, came out at 0.7 to 1.4 times their measured conductivities, but Cr₂O₃ at 3.4 times.", "The conductivity would be 6% higher without four-phonon scattering, and unchanged in the relaxation-time approximation.", "Our own correction for the longest sound waves, which phono3py's mesh samples poorly, gives 11% of the conductivity.", "The grains' walls are taken to scatter every phonon. The conductivity in grains includes 0.73 W/(m K) of tunnelling, which was calculated again with the walls' scattering added to the modes' widths. The values by axis within one grain include tunnelling.", "Tunnelling isn't calculated again for the mean values without four-phonon scattering and with one isotope of each element, but is held at 0.73 W/(m K).", "By the fitted force constants, the lowest optical mode at Γ is 143 cm⁻¹, moving the atoms mostly along c, with 87% of its kinetic energy on In (47% on In2 and 40% on In1); and the lowest mode of the waves that double the cell, at q = (1/2, 0, 1/2), is 96 cm⁻¹, moving the atoms mostly along c, with 72% of its kinetic energy on In (49% on In1 and 23% on In2) and 14% on O. A mode can be low because its atoms are heavy, so these shares needn't show which atom is held most loosely.", "At 600 K its phonons are strongly damped. Heat then also shifts their frequencies, which is left out, and can change the value by a third or more.", "A separate calculation of its harmonic spectrum, by frozen waves, found no imaginary mode at its own wavevectors."]}, "run_times": {"this_property": ["Drawing of randomly displaced supercells: 3 s on 4 vCPUs (AMD EPYC).", "r²SCAN+U single point, 74 runs (spin-polarised): from 47 s (60 atoms, 12 k-points) to 5.9 min (80 atoms, 12 k-points) on 16 vCPUs, summing to 2.8 h.", "PBEsol+U single point, 4 runs (20 atoms, spin-polarised): from 12 s (24 k-points, light settings) to 18 s (36 k-points) on 4 vCPUs (AMD EPYC), summing to 64 s.", "PBEsol+U single point (20 atoms, 168 k-points, spin-polarised): 30 s on 16 vCPUs (AMD EPYC).", "PBEsol+U search for the lowest filling of the orbitals, 2 runs (20 atoms, 12 k-points, spin-polarised, light settings): 8 to 49 s each on 4 vCPUs (AMD EPYC).", "PBEsol+U relaxation (20 atoms, 36 k-points, spin-polarised, 5 steps): 17 s on 16 vCPUs (AMD EPYC).", "PBEsol+U single point with band energies, 2 runs (20 atoms, 168 k-points, spin-polarised): 22 s (bands at 14 k-points) and 59 s (bands at 275 k-points) on 16 vCPUs (AMD EPYC).", "PBEsol+U DFPT permittivity and Born charges with their ground state (20 atoms, 96 k-points, further k-points of its own for the field's response, spin-polarised): 2.5 min on 16 vCPUs (AMD EPYC).", "phono3py and FourPhonon, phonon Boltzmann transport with three-phonon scattering and randomly sampled four-phonon processes, after a fit of force constants to given forces (10 atoms, 1,089 three-phonon q-points): 8.9 min on 16 vCPUs (AMD EPYC).", "Together these used 48 vCPU-hours."]}}